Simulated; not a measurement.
{"formula": "Na3Mg2F7", "space_group": "I4/mmm", "property": "refractive index and optical absorption", "method": {"name": "r²SCAN by independent particles, moved to HSE06's gap, without excitons, local fields, phonons or spin–orbit coupling", "program": "dft", "known_error": "In our tests on 54 crystals with direct gaps over 1.2 eV, it missed the refractive index measured below the gap by 3% on average, while Abbe numbers were about a quarter too high, and absorption near the edge was often only half the measured."}, "notes": ["The onsets rest on HSE06's gap, which is too narrow in such halides, and leave out excitons, which lower a real edge and so take back part of that error. In our tests on five, that gap lay from 1.5 eV under the measured edge of absorption to 0.3 above it.", "The remaining notes are on the crystal's structure and ground state.", "The gap of a halide in r²SCAN is typically 25 to 35% too narrow, by our tests."], "structure": {"cell": {"a": 3.869, "c": 19.412}, "sites": [["Na", "2a", 0, 0, 0], ["Na", "4e", 0, 0, 0.1867], ["Mg", "4e", 0, 0, 0.3989], ["F", "2b", 0, 0, 0.5], ["F", "4e", 0, 0, 0.2988], ["F", "8g", 0, 0.5, 0.0992]], "relaxed_in": "r²SCAN", "starting_structure": "a calculated one from the Alexandria database"}, "values": {"refractive_index_at_long_wavelengths": 1.34, "electronic_permittivity": 1.79, "refractive_index_at_589_nm": 1.34, "refractive_index_at_589_nm_by_polarisation": {"across c": 1.35, "along c": 1.34}, "birefringence_at_long_wavelengths": 0.006, "birefringence_at_589_nm": 0.007, "abbe_number": 110, "onset_of_direct_absorption_at_1_per_μm_eV": 8.4, "onset_above_band_gap_eV": 0.19, "onset_of_direct_absorption_at_10_per_μm_eV": 9.14, "direct_absorption_at_589_nm_per_μm": 0, "efficiency_of_an_ideal_solar_cell_0.5_μm_thick_by_direct_absorption_percent": 0.0}, "ground_state": {"method": "r²SCAN", "program": "dft", "energy_above_hull_meV_per_atom": 54, "magnetic_order": "none"}, "notes_on_the_results": {"notes": ["Every transition is moved up by 1.30 eV, which makes the least direct gap 8.38 eV, as in HSE06. The band gap in HSE06 is 8.21 eV, and without phonons nothing is absorbed between the two.", "The transition across r²SCAN's least direct gap, at Γ, is allowed: its Kane energy 2|p|²/m is 2.44 eV, as a mean over polarisations (3.7 across c and 0.00 along c). That is summed over the 2 transitions within about 0.03 eV of the lowest.", "Some polarisation reaches 1 per μm at 8.39 eV, and at 8.66 eV all of them do, a spread of 0.27 eV. By axis, it is first reached at 8.39 eV across c and 8.66 eV along c."]}, "run_times": {"this_property": ["HSE06 single point with band energies (12 atoms, 49 k-points, bands at 4 k-points): 25 s on 16 vCPUs (Intel Xeon).", "r²SCAN single point with independent-particle optics (12 atoms, 100 k-points, 50-point k-mesh for the optics, 86 bands, k·p interpolation between the k-points): 43 s on 4 vCPUs (Intel Xeon).", "r²SCAN single point with independent-particle optics (12 atoms, 100 k-points, 1 k-point for the optics, 26 empty bands): 12 s on 4 vCPUs (Intel Xeon).", "Together these used 10 vCPU-minutes."]}}